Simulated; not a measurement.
{"formula": "La8IrZn2", "space_group": "C2/m", "property": "orbital make-up of the electronic states", "method": {"name": "r²SCAN, with Löwdin's projections of the states", "program": "our DFT code", "known_error": "In our tests on 61 crystals, our DFT code and VASP agreed within 0.05 eV on a centre and 1 point on a share nine times in ten, but another choice of orbitals often changes a share by 10 to 60% of itself, and typically moves a centre by 0.1 eV, or by 0.3 for an early metal's d and 0.7 for a metal's p."}, "notes": ["Our DFT code projects the states on free atoms' orbitals, made orthogonal by Löwdin's method, and our own script averages over energy, so counts and shares are approximate.", "A shell's centre is the mean energy of the middle 80% of its filled states, over all its element's atoms, and its marks are the means around their 10% and 90% points. Its count includes its share of the bonds, so a formally empty shell has one too.", "In our tests against measurement (in arXiv:1505.05245 and arXiv:2007.11150), r²SCAN put the d states of Zn and Cd 1.6 to 3.2 eV too high.", "Energies are from the Fermi level, and states are counted down to −12 eV, or −17 for La 5d and Zn 3d. A shell may have gaps between its marks, so its centre is a mean and needn't be a level. Weight in a distant band can pull a mark far out, and the centre too.", "Densities of states are of both spins, and are converged to about 5%, except beside narrow peaks and in dips. Those at the Fermi level are averaged over about 0.1 eV, so beside a steep edge they take in its tail.", "The rest of the states lies in shells that aren't named, such as most elements' outer s, or in no orbital, as between the atoms. Most metals' empty p shells aren't projected on, so their neighbours' counts and shares take in part of that weight.", "The d shell of La is wide enough to take in part of the neighbours' states, so its weight in the filled states and at the Fermi level can be too high.", "The f shell of La is empty in the free atom, so its count is mixed in from other states, and its weight in the filled states and at the Fermi level depends much on the projection.", "These states are calculated without spin–orbit coupling, which would split Ir 5d."], "values": {"filled_shells": {"La 5d": {"electrons_per_atom": 2.4, "centre_eV": -1.29, "lower_mark_eV": -3.6, "upper_mark_eV": -0.3}, "La 4f": {"electrons_per_atom": 0.1, "centre_eV": -1.1, "lower_mark_eV": -3.2, "upper_mark_eV": -0.1}, "Ir 5d": {"electrons_per_atom": 8.0, "centre_eV": -2.68, "lower_mark_eV": -3.0, "upper_mark_eV": -1.8}, "Zn 3d": {"electrons_per_atom": 9.9, "centre_eV": -7.08, "lower_mark_eV": -7.1, "upper_mark_eV": -7.0}}, "states_at_the_fermi_level_per_eV_per_atom": 0.84, "mean_states_per_eV_per_atom_in_ranges_from_the_fermi_level": {"−1.5 to 0 eV": 1.05, "−0.3 to 0 eV": 0.93, "0 to 0.3 eV": 0.91, "0 to 1.5 eV": 1.44}, "shares_at_the_fermi_level_percent": {"La 5d": 75, "La 4f": 9, "Ir 5d": 3, "the rest": 14}, "states_at_the_fermi_level_per_eV_per_atom_of_its_element": {"La 5d": 0.87, "La 4f": 0.099, "Ir 5d": 0.26, "Zn 3d": 0.017}}, "structure": {"cell": {"a": 18.628, "b": 5.313, "c": 6.894, "beta": 100}, "sites": [["La", "4i", 0.0876, 0, 0.4262], ["La", "4i", 0.1561, 0, 0.9483], ["La", "4i", 0.2969, 0, 0.6885], ["La", "4i", 0.4711, 0, 0.2061], ["Ir", "2a", 0, 0, 0], ["Zn", "4i", 0.3033, 0, 0.253]], "relaxed_in": "r²SCAN", "starting_structure": "a calculated one from the Alexandria database"}, "ground_state": {"method": "r²SCAN", "program": "our DFT code", "energy_above_hull_meV_per_atom": 40, "magnetic_order": "none"}, "notes_on_the_results": {"notes": ["Within 1.5 eV of the Fermi level the density of states, per eV and atom and averaged over about 0.1 eV, is highest (2.15) at the upper end of that range. Within 1.5 eV of the Fermi level it is lowest (0.84) at the Fermi level."]}, "run_times": {"this_property": ["Our DFT code, r²SCAN single point with density of states (11 atoms, 294 k-points, 1,690-point k-mesh for the density of states): 1.7 min on 16 vCPUs (AMD EPYC)."]}}